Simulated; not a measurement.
{"subject": "Segregation of Ti in place of Rh to the coincidence interface of RhAl(110) with O-terminated α-quartz SiO2(0001)", "series": ["Guests in place of Rh at the coincidence interface of RhAl(110) with O-terminated α-quartz SiO2(0001), in which the guest changes", "Ti in place of Rh at the interfaces of RhAl (CsCl type), in which the other material or the faces that meet changes"], "method": "Plane-wave PAW r²SCAN, at a cutoff of 540 eV, with no spin–orbit coupling, zero-point energy or entropy. The periodic cell has 224 sites and one guest for every 1.25 nm² of the interface, 8.4 Å from its images. Its size is fixed, and its second interface, whose atoms are held, is 12.4 Å away across the RhAl. The learned potential PET-MAD proposed forms at the interface from 82 starts. r²SCAN relaxed 4 of those forms, mostly the likeliest to be lowest. The perfect crystal, in a cell of 128 sites, was searched likewise. Throughout, the perfect crystal included, the guest replaces one Rh atom. It may prefer another sort of site, which isn't compared here. A guest beside a vacancy wasn't tried, and a large one may lie lower there. Nor was it tried on the sites of the SiO2 or inside that, where it may lie lower. Relaxations ran to 0.015 eV/Å, looser than the program's default, on 3 k-points with a Gaussian smearing of 0.25 eV. Each energy is a single point on 21 k-points, at a smearing of 0.15 eV, with a search for lower electronic states, extrapolated to no smearing. In those the program solves a few k-points and interpolates to the rest, which isn't its default, and the search's trials take a coarser mesh. The other cells' meshes are about as dense. The other methods are such single points on r²SCAN's lowest structures, scaled to their own volume of RhAl: PBEsol (510 eV, lengths × 0.9977) and RPBE (510 eV, lengths × 1.0142). Neighbours are an element's atoms up to 1.25 times as far as its nearest. A segregation energy is a form's energy less that of the guest's lowest form in the perfect crystal, so a negative one means that the interface binds it. Whether the guest would dissolve or precipitate isn't tested.", "known_errors": "In our tests on 6 cases at interfaces, twice the area moved the lowest segregation energy by 0.04 eV on average (8% of the mean size, and at most 0.11 eV), and the change in the work of separation by 0.07 eV on average (8% of the mean size, and at most 0.18 eV). Harder searches on other potentials found a form over 0.05 eV lower, in the bulk or at the interface, in none of 20 random cases, and on the faces in 4 of 20. None of those tests had a compound wire or SiO2. ", "lab_check": "Too few measurements could be compared to pass or fail our segregation energies at interfaces. Against the only one, a loosely measured enthalpy at Al's interface with Al₂O₃, r²SCAN bound the guest too weakly, by 57% of the measured size.", "clean_interface": {"method": "r²SCAN", "surface_cells_of_wire_and_partner": [10, 6], "angle_between_their_shortest_lattice_vectors_deg": 0.0, "wire_strain_percent": 0, "partner_principal_strains_percent": [0.9, -1.1], "wire_thickness_A": 12.4, "partner_thickness_A": 11.0, "wire_atoms_in_a_full_layer": 20, "wire_atoms_added_at_the_interface": 2, "wires_outer_layers": [{"atoms": 2, "spacing_from_the_partners_first_layer_A": 0.04}, {"atoms": 20, "spacing_from_the_partners_first_layer_A": 2.06}], "pairs_across_the_interface": {"Al-O": {"shortest_A": 1.72, "within_2.24_A": {"pairs_per_nm2": 12.8, "mean_A": 1.83}}, "Al-Si": {"shortest_A": 2.69, "within_2.78_A": {"pairs_per_nm2": 0.8, "mean_A": 2.69}}, "Rh-O": {"shortest_A": 2.26, "within_2.5_A": {"pairs_per_nm2": 2.4, "mean_A": 2.31}}, "Rh-Si": {"shortest_A": 3.27}}, "work_of_separation_J_m2": 5.13, "parted_face": "The faces keep the interface's own arrangement or number of atoms, so they aren't both perfect.", "work_of_adhesion_against_a_perfect_face_J_m2": 4.9, "work_of_parting_one_layer_within_the_wire_J_m2": 3.95, "bonds_that_the_partners_bare_face_formed_A": {"O-O": [1.37, 1.61, 1.61, 1.61, 1.62]}, "partner": "Every layer of it has distorted, by 0.22 to 1.19 Å.", "found_by": "learned potentials' searches over translations and the number of the wire's formula units, with the lowest forms relaxed in r²SCAN. The orientation and termination were chosen, and the interface was kept sharp.", "antisites": "The clean interface already has Rh on a site of the crystal's Al (1.0 Å from the plane). Sites here are named by their atoms in the clean cell. So a guest or vacancy in such an atom's place is really on the other sublattice, and its binding includes that antisite's removal, while the other element in its place restores the crystal's order."}, "in_the_perfect_crystal": [{"form": "in place of Rh", "r²SCAN": {"site_without_the_guest": {"neighbours": "8 Al at a mean 2.58 Å and 6 Rh at a mean 2.98 Å", "Voronoi_volume_A3": 13.2}, "guest_to_neighbours_A": {"Al": [2.63, 2.63, 2.64, 2.64, 2.64, 2.64, 2.64, 2.64], "Rh": [2.98, 2.98, 2.98, 2.98, 2.98, 2.98]}, "guest_Voronoi_volume_A3": 13.9, "largest_move_of_the_host_A": 0.06, "guest_Bader_charge_e": 0.84, "guest_Hirshfeld_moment_muB": 1.33}, "PBEsol": {"guest_Hirshfeld_moment_muB": 1.0}, "RPBE": {"guest_Hirshfeld_moment_muB": 1.11}}], "at_the_interface": [{"form": "in place of Rh, 1.0 Å from the plane (the roomiest site)", "such_places_per_nm2": 0.8, "r²SCAN": {"site_without_the_guest": {"neighbours": "6 Rh at a mean 2.67 Å, 5 Al at a mean 2.96 Å and 4 O at a mean 3.39 Å", "Voronoi_volume_A3": 17.1}, "guest_to_neighbours_A": {"O": [2.29], "Rh": [2.57, 2.61, 2.63, 2.65, 2.74, 2.78], "Al": [2.92, 2.98, 3.05, 3.15, 3.16]}, "guest_Voronoi_volume_A3": 15.6, "largest_move_of_the_host_A": 0.77, "guest_Bader_charge_e": 1.55, "guest_Hirshfeld_moment_muB": 0.0, "segregation_energy_eV": -4.85}, "PBEsol": {"guest_Hirshfeld_moment_muB": 0.0}, "RPBE": {"guest_Hirshfeld_moment_muB": 0.0}}, {"form": "off its site, 0.4 Å from the plane, towards the SiO2, with one Rh site left empty 2.1 Å away", "such_places_per_nm2": 0.8, "r²SCAN": {"site_without_the_guest": {"neighbours": "5 Al at a mean 2.53 Å, 5 Rh at a mean 2.85 Å and 3 O at a mean 3.26 Å", "Voronoi_volume_A3": 15.7}, "guest_off_that_site_A": 2.11, "guest_to_neighbours_A": {"Rh": [2.05], "O": [2.1, 2.13]}, "guest_Voronoi_volume_A3": 15.8, "largest_move_of_the_host_A": 0.48, "guest_Bader_charge_e": 1.55, "guest_Hirshfeld_moment_muB": 0.0, "segregation_energy_eV": -3.38}}, {"form": "off its site, 0.6 Å from the plane, towards the SiO2, with one Rh site left empty 3.1 Å away", "such_places_per_nm2": 0.8, "r²SCAN": {"site_without_the_guest": {"neighbours": "6 Al at a mean 2.53 Å, 5 Rh at a mean 2.86 Å and 4 O at a mean 3.32 Å", "Voronoi_volume_A3": 13.9}, "guest_off_that_site_A": 3.07, "guest_to_neighbours_A": {"O": [2.03, 2.15, 2.48], "Rh": [2.14, 2.39]}, "guest_Voronoi_volume_A3": 13.7, "largest_move_of_the_host_A": 0.61, "guest_Bader_charge_e": 1.6, "guest_Hirshfeld_moment_muB": 0.0, "segregation_energy_eV": -3.31}}, {"form": "in place of Rh, 3.3 Å from the plane (the tightest site)", "such_places_per_nm2": 0.8, "r²SCAN": {"site_without_the_guest": {"neighbours": "8 Al at a mean 2.60 Å and 6 Rh at a mean 2.94 Å", "Voronoi_volume_A3": 13.3}, "guest_to_neighbours_A": {"Rh": [2.47, 2.48, 2.89, 2.98], "Al": [2.7, 2.7, 2.71, 2.73, 2.74, 2.76, 2.8, 2.82]}, "guest_Voronoi_volume_A3": 14.2, "largest_move_of_the_host_A": 0.32, "guest_Bader_charge_e": 1.29, "guest_Hirshfeld_moment_muB": 0.0, "segregation_energy_eV": -1.22}}], "lowest_form": {"segregation_energy_eV": {"r²SCAN": -4.85, "PBEsol": -4.9, "RPBE": -4.43}, "agreement": "The methods agree on the sign. In r²SCAN, PBEsol and RPBE the interface binds the guest. They span 0.47 eV, or 10% of the largest."}, "cohesion": {"method": "The cell is parted between its two materials by 13 Å of vacuum, with a dipole correction, and relaxed. The change in the work of separation is the guest's energy on the faces less that in its lowest form at the interface (Rice and Wang's measure), so a positive one strengthens it and a negative one embrittles it. This is ideal brittle parting, with no plasticity, and it matters only as far as the guest gathers there. r²SCAN relaxed 1 of the potential's forms on the faces. The two materials stay joined at the cell's second interface.", "lab_check": "This sort missed its lab check, of the sign of a guest's effect on adhesion. With the guest in the lowest form that counted on either face, r²SCAN (in some cases r²SCAN+rVV10) had the right sign in 12 of 13 cases where it lowers a measured adhesion, and in 6 of 11 where it raises one (3 of 11 before we found values on oxides' faces unsound, and stopped counting them). With the guest kept on the wire's face those were 9 of 13 and 9 of 11. Most of the measurements are loose, and a bare face can be far more reactive than a real one.", "doubts": ["The bare oxygen-rich face is far more reactive than a real one, and the lowest way of pairing its oxygens wasn't searched for.", "Some of these results are doubtful; see the notes after them."], "with_the_guest_on_the_face_of_the_wire": {"form": "in place of Rh, 1.7 Å beneath the outermost plane of the face of RhAl, though open to the vacuum", "r²SCAN": {"site_without_the_guest": {"neighbours": "3 Al at a mean 2.69 Å and 6 Rh at a mean 2.73 Å"}, "guest_to_neighbours_A": {"Rh": [2.51, 2.59, 2.61, 2.63, 2.67, 2.69], "Al": [2.88, 2.95, 3.0, 3.05, 3.07]}, "largest_move_of_the_host_A": 0.45, "guest_Bader_charge_e": 1.48, "guest_Hirshfeld_moment_muB": 0.0, "change_in_work_function_eV": -0.07, "segregation_energy_eV": -3.83}, "PBEsol": {"guest_Hirshfeld_moment_muB": 0.0}, "RPBE": {"guest_Hirshfeld_moment_muB": 0.0}, "change_in_work_of_separation_eV_per_guest": {"r²SCAN": 1.02, "PBEsol": 1.09, "RPBE": 0.98}, "at_this_coverage": {"r²SCAN": {"J_m2": 0.13, "percent_of_the_clean_work": 2.5}}, "agreement": "The methods agree on the sign. In r²SCAN, PBEsol and RPBE it raises the work of this parting, which may not be the easiest. They span 0.11 eV, or 10% of the largest."}, "with_the_guest_on_the_face_of_the_other_material": "No value is given. That parting may be the easier one.", "notes_on_the_results": {"doubts": ["In r²SCAN, PBEsol and RPBE, on the faces, the cell without the guest is magnetic, and the guest can change its moments.", "The clean RhAl parts more easily within itself, so this isn't where the joint would break, and its own atoms may also gain by staying on the other face.", "So its faces are metastable, and the value of a guest that disturbs them is unsure by up to about 2.0 eV."]}}, "structure": {"about": "The lowest form at the interface, relaxed in r²SCAN, in Å, from the guest outwards. The interface is normal to z.", "cell": [[0.0, 8.425, 0.0], [-14.893, 0.0, 0.0], [0.569, 0.2, 23.412]], "atoms": "Ti 0.00 0.00 0.00; O 0.69 -1.11 1.88; Rh 1.45 2.09 -0.37; Rh -1.46 -2.13 -0.41; Rh -1.51 2.12 -0.39; Rh 1.47 -2.18 -0.32; Rh 1.50 0.00 -2.30; Rh -1.47 0.00 -2.35; Al -2.92 -0.01 -0.05; Al -0.67 -2.27 1.82; Al 3.05 -0.01 -0.07; Al 0.02 -2.09 -2.36; Al 0.01 2.11 -2.35; O 2.80 0.30 1.66; O -2.78 0.17 1.82; Si 2.04 -0.60 2.72; O -1.25 2.15 2.84; Al -2.67 2.02 1.88; Al -0.04 4.14 0.08; O -1.78 -1.88 3.28; O 1.47 0.16 4.02; Al 2.98 -2.09 -2.30; Al 2.97 2.13 -2.34; Al -2.99 2.13 -2.34; Al -3.03 -2.09 -2.32; Al -0.01 0.01 -4.40; Si -3.28 -1.06 2.79; O -0.05 -3.95 2.04; Si -0.34 3.38 3.25; O 3.01 -1.78 3.25; O 1.05 2.78 3.81; Rh -4.42 -2.07 -0.21; Rh 4.44 2.05 -0.38; Rh -4.46 2.07 -0.35; Rh 4.46 -2.12 -0.38; O 3.50 3.23 1.39; Rh 1.48 -4.19 -2.32; Rh -4.46 0.02 -2.32; Rh -1.50 -4.19 -2.38; Rh 4.48 0.03 -2.35; Al -2.94 -4.15 0.12; Rh 1.49 -2.09 -4.43; O -4.23 -2.05 2.05; Rh 1.48 2.12 -4.44; Si 1.05 1.50 4.80; Rh -1.51 -2.08 -4.46; Al 2.99 -4.19 -0.02; Rh -1.50 2.11 -4.45; Al 2.98 0.02 -4.39; Al -3.00 0.02 -4.41; O -3.29 3.86 1.94; O -3.70 -0.30 4.16; O -0.41 1.30 5.45; O -4.16 2.10 3.22; Si -1.55 -2.69 4.76; Al -5.90 0.03 0.15; Al 5.95 0.08 -0.08; O -0.38 -1.97 5.61; Al -0.02 -4.20 -4.40; O -1.07 -4.16 4.40; Si 3.41 -2.81 4.45; Si -4.12 1.19 4.62; Si 4.65 3.55 2.52; O 2.05 -3.00 5.31; Si -4.77 3.58 2.64; Rh -4.46 -4.17 -2.29; O 6.32 -0.93 1.35; Rh 4.47 -4.20 -2.32; O 2.10 1.79 5.97; O -6.31 0.22 1.88; O -3.00 1.83 5.59; O 5.39 2.23 3.12; Rh 4.46 -2.08 -4.43; Rh -4.48 -2.07 -4.43; Rh 4.46 2.13 -4.43; Rh -4.48 2.14 -4.43; Rh 1.47 0.01 -6.50; Al -5.93 -2.06 -2.25; Rh -1.51 0.03 -6.51; Al 5.95 -2.08 -2.34; Al 5.97 2.14 -2.30; Al 2.97 -4.19 -4.38; Al -5.96 2.14 -2.33; O -2.98 -2.71 5.44; Al -2.99 -4.19 -4.40; Si -1.62 1.67 6.44; O -5.78 3.40 1.41; Al -0.03 -2.10 -6.54; O 3.90 4.24 3.77; Si 0.98 -2.46 6.38; Al -0.01 2.12 -6.58; O 4.51 0.95 5.21; O 5.76 -4.00 1.75; Al -5.98 -4.10 -0.11; Al 6.01 -4.20 0.02; Al -5.96 0.03 -4.39; Al 5.97 0.03 -4.38; Si 5.84 1.33 4.37; O 1.53 -1.17 7.18; Al 2.96 2.12 -6.54; Al 2.97 -2.10 -6.55; O 4.59 -2.34 5.45; Al -2.99 -2.08 -6.56; Al -2.99 2.12 -6.57; Si 3.62 1.52 6.43; O 6.61 0.04 3.79; Rh 7.40 -2.13 -0.37; O -1.75 0.48 7.50; Rh -7.42 2.11 -0.38; O -5.58 1.20 5.24; Rh -7.44 0.03 -2.32; O -6.89 -2.03 3.15; Si 7.40 -0.65 2.55; Rh 1.47 -4.20 -6.49; Rh 4.46 0.02 -6.48; Rh -1.50 -4.21 -6.52; Rh -4.48 0.03 -6.52; O -5.52 -4.16 3.89; O -1.30 3.05 7.22; Si -4.23 -2.33 6.40; O -5.55 -2.14 5.50; O -3.94 -0.93 7.14; O 0.68 -3.67 7.38; Si -6.47 -2.91 4.41; O 3.59 0.44 7.62; Al -5.96 -4.18 -4.37; Al 5.95 -4.19 -4.38; Al -0.03 -0.01 -8.62; O 4.17 2.91 7.01; Si 2.54 -0.57 8.29; Si -2.81 -0.50 8.23; Rh -7.44 -4.16 -2.33; Rh -7.44 -2.07 -4.42; Rh 4.45 -4.19 -6.48; Rh -7.45 2.14 -4.43; Rh -4.48 -4.18 -6.50; Rh 1.45 -2.13 -8.57; O 6.85 2.05 5.42; Rh -1.52 -2.07 -8.60; Si -0.19 3.68 8.21; Rh 1.46 2.12 -8.64; Si 5.98 -2.67 6.21; Rh -1.50 2.10 -8.65; Al 5.96 -2.09 -6.52; Al 2.95 0.02 -8.60; Al 5.94 2.13 -6.54; Al -5.96 2.13 -6.54; Al -5.98 -2.08 -6.55; O -2.05 -1.84 8.68; O 0.79 2.52 8.77; Al -2.99 0.02 -8.68; O -4.34 -3.54 7.45; Si -6.69 1.77 6.26; O 7.06 -3.33 5.18; O 6.49 -1.25 6.80; O 1.70 0.19 9.45; Al -0.04 -4.20 -8.65; O 3.43 -1.74 8.94; O -6.19 3.16 6.90; Rh -7.46 0.04 -6.49; Rh 4.45 2.10 -8.58; Rh 4.47 -2.10 -8.59; Rh -4.49 -2.07 -8.61; Rh -4.49 2.13 -8.61; O -4.30 2.52 8.65; Al 2.95 -4.22 -8.57; Al -3.00 -4.20 -8.61; O -3.46 0.23 9.49; O -6.87 0.71 7.46; O 5.83 -3.64 7.50; Si 1.07 1.54 10.02; Si 5.00 3.59 8.21; O -0.87 -4.01 9.46; Si -5.24 3.71 8.08; Si -1.37 -2.56 9.96; Al 5.93 0.01 -8.59; Al -6.01 0.02 -8.63; Rh 1.46 -0.18 -10.55; O -0.18 -1.64 10.54; Rh -7.45 -4.19 -6.49; Rh -1.42 -0.12 -10.64; Si -3.87 1.72 9.99; Si 7.26 -0.58 8.05; O 4.00 4.18 9.34; O 5.94 2.50 8.94; Si 3.52 -2.88 10.05; O -6.60 -1.63 8.70; Al 0.00 2.15 -10.91; O 6.24 -0.10 9.22; O -0.17 1.43 11.06; Al 5.92 -4.19 -8.60; Al 3.00 -2.10 -10.64; Al -5.99 -4.19 -8.64; Al -3.05 -2.00 -10.75; O -2.68 2.45 10.77; Rh 4.42 -0.08 -10.55; O 2.12 -3.01 10.85; Rh -1.53 -4.25 -10.57; Rh 1.51 -4.26 -10.57; Al -2.93 2.07 -10.94; Rh -4.57 -0.01 -10.58; O 2.08 2.22 11.15; Rh -7.46 -2.09 -8.58; Rh -7.45 2.13 -8.61; Si 5.95 1.28 10.02; Al 0.34 -2.22 -11.57; O 4.54 1.19 10.82; O -2.37 -2.80 11.21; O -6.11 -4.13 9.29; Al 3.08 1.97 -11.35; Rh 4.36 4.01 -10.55; Si -6.39 -2.67 9.94; Rh -4.50 -4.27 -10.54; O -5.18 -2.20 10.89; O -5.07 1.51 11.06; O 4.57 -2.45 11.27; Al 5.97 2.14 -10.74; Al -5.98 -2.09 -10.82; Al -6.06 2.18 -10.87; Al 5.73 -2.18 -11.28; Rh -7.61 -0.16 -10.58; O 7.07 1.57 11.15; O 7.17 -2.83 10.85; Rh -7.55 -4.23 -10.57"}, "run_times": ["relaxations with the learned potential PET-MAD, which propose the guest's sites, 3 runs (128 to 224 atoms): 33 to 842 s each on 16 vCPUs (AMD EPYC, Intel Xeon).", "r²SCAN relaxation, 3 runs (128 atoms): 124 to 592 s each on 8 vCPUs (AMD EPYC, AMD EPYC 9755).", "r²SCAN single point, with a search for lower electronic states, in the DFT code, 4 runs (128 to 224 atoms): 39 to 127 s each on one H200.", "r²SCAN single point, with a search for lower electronic states, in the DFT code, 2 runs (128 atoms): 504 to 564 s each on 16 vCPUs (Intel Xeon, Intel Xeon Platinum 8488C).", "PBEsol stresses of the perfect crystal, for its lattice, in the DFT code (2 atoms): 10 s on 16 vCPUs (AMD EPYC).", "PBEsol single point, with a search for lower electronic states, in the DFT code (128 atoms): 564 s on 16 vCPUs (Intel Xeon).", "PBEsol single point, with a search for lower electronic states, in the DFT code, 3 runs (128 to 224 atoms): 21 to 78 s each on one H200.", "RPBE stresses of the perfect crystal, for its lattice, in the DFT code (2 atoms): 8 s on 16 vCPUs (AMD EPYC).", "RPBE single point, with a search for lower electronic states, in the DFT code (128 atoms): 246 s on 16 vCPUs (AMD EPYC).", "RPBE single point, with a search for lower electronic states, in the DFT code, 3 runs (128 to 224 atoms): 27 to 73 s each on one H200.", "r²SCAN relaxation, 2 runs (224 atoms): 18 to 46 s each on one H200.", "r²SCAN relaxation, 8 runs (224 atoms): 221 to 998 s each on 16 vCPUs (AMD EPYC, AMD EPYC 9755, Intel Xeon, Intel Xeon 6975P-C).", "r²SCAN single point, with a search for lower electronic states, in the DFT code, 4 runs (224 atoms): 427 to 1,011 s each on 32 vCPUs (AMD EPYC, Intel Xeon).", "PBEsol single point, with a search for lower electronic states, in the DFT code, in which at least one calculation stopped for want of memory: 220 s on 16 vCPUs (Intel Xeon).", "PBEsol single point, with a search for lower electronic states, in the DFT code (224 atoms): 187 s on 32 vCPUs (AMD EPYC).", "RPBE single point, with a search for lower electronic states, in the DFT code, in which at least one calculation stopped for want of memory: 224 s on 16 vCPUs (Intel Xeon).", "RPBE single point, with a search for lower electronic states, in the DFT code (224 atoms): 273 s on 32 vCPUs (AMD EPYC).", "r²SCAN relaxation, in which at least one calculation stopped for want of memory, 2 runs: 512 to 1,186 s each on 16 vCPUs (AMD EPYC).", "r²SCAN relaxation (224 atoms): 909 s on 32 vCPUs (Intel Xeon).", "r²SCAN relaxation (224 atoms): 57 s on one H100.", "r²SCAN single point, with a search for lower electronic states, in the DFT code (224 atoms): 134 s on one H100.", "PBEsol single point, with a search for lower electronic states, in the DFT code (224 atoms): 79 s on one H100.", "RPBE single point, with a search for lower electronic states, in the DFT code (224 atoms): 81 s on one H100."]}